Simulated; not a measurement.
{"series": "One layer on InSe, parallel, on a common lattice", "what_changes": "the upper layer", "about": "These values are gathered from the members' own records, and the series may have further members that aren't given here. A pair of members is compared in the methods that have both. The methods disagree on it if two put it in opposite orders, each by more than any stated margin, and it's otherwise too close to tell if one is within that margin. Signs are counted likewise. A percentage is null where the mean size is within the margin. Agreement between methods doesn't show that they're right.", "quantities": [{"quantity": "the size of the change in the potential's step between the two hollow stackings, in mV", "methods_and_checks": ["Plane-wave PAW DFT in VASP, for free-standing layers with static nuclei, each in its method's own structure. Any values in HSE06 or the RPA are instead single points on the r²SCAN+rVV10 structures. Each layer's type of structure is assumed, and it may never have been made in that form. r²SCAN+rVV10's steps are 10% off measured ones in bilayers and 20% in thicker stacks, for BN and dichalcogenides. It puts MoS₂'s above those of WS₂, MoSe₂ and WSe₂, where the one study of all four puts it lowest. Barriers, binding energies and gaps weren't checked against measurements, and the one wall's width that was is 51% too large. "], "members": [{"member": "Bi₂Se₃", "note": "Its HSE06 values are at 380 eV and 9×9 k-points, which is finer than in most cases.", "r²SCAN+rVV10": 2.8, "LDA": 31.2, "HSE06-D3(BJ)": 1.0}, {"member": "CdBr₂", "r²SCAN+rVV10": 3.5, "LDA": 23.7, "HSE06-D3(BJ)": 4.5}, {"member": "CdI₂-type CaCl₂", "r²SCAN+rVV10": 71.4, "LDA": 78.4, "HSE06-D3(BJ)": 70.8}, {"member": "CdI₂-type PbCl₂", "r²SCAN+rVV10": 59.9, "LDA": 64.2, "HSE06-D3(BJ)": 59.2}, {"member": "GaSe-type AlTe", "note": "Its HSE06 values are at 380 eV and 9×9 k-points, which is finer than in most cases.", "r²SCAN+rVV10": 19.6, "LDA": 46.1, "HSE06-D3(BJ)": 18.9}, {"member": "GaSe-type In₂SSe (Se–In–In–S from the bottom)", "r²SCAN+rVV10": 9.1, "LDA": 37.2, "HSE06-D3(BJ)": 6.9}, {"member": "GaSe-type In₂SSe (S–In–In–Se from the bottom)", "r²SCAN+rVV10": 34.9, "LDA": 16.7, "HSE06-D3(BJ)": 39.6}, {"member": "InSe", "r²SCAN+rVV10": 2.3, "LDA": 28.2, "HSE06-D3(BJ)": 0.5}], "agreement": {"margin": 1.0, "all methods": {"on_each_member's_sign": {"agree": 6, "disagree": 0, "too_close_to_tell": 2}, "on_each_pair's_order": {"agree": 20, "disagree": 7, "too_close_to_tell": 1}}, "LDA against r²SCAN+rVV10": {"on_each_member's_sign": {"agree": 8, "disagree": 0}, "on_each_pair's_order": {"agree": 20, "disagree": 6, "too_close_to_tell": 2}, "mean_difference": 15.3, "mean_absolute_difference_as_percent_of_the_mean_size": 77.9, "mean_absolute_difference_in_changes_between_members_as_percent_of_their_mean_size": 58.3}, "HSE06-D3(BJ) against r²SCAN+rVV10": {"on_each_member's_sign": {"agree": 6, "disagree": 0, "too_close_to_tell": 2}, "on_each_pair's_order": {"agree": 26, "disagree": 0, "too_close_to_tell": 2}, "mean_difference": -0.263, "mean_absolute_difference_as_percent_of_the_mean_size": 6.6, "mean_absolute_difference_in_changes_between_members_as_percent_of_their_mean_size": 7.5}}}, {"quantity": "the barrier to sliding out of the lower hollow, in meV per cell"}, {"quantity": "the binding energy, in meV/Å²"}, {"quantity": "the spacing in the lower hollow, in Å", "methods_and_checks": ["Plane-wave PAW DFT in VASP, for free-standing layers with static nuclei, each in its method's own structure. Any values in HSE06 or the RPA are instead single points on the r²SCAN+rVV10 structures. Each layer's type of structure is assumed, and it may never have been made in that form. r²SCAN+rVV10's steps are 10% off measured ones in bilayers and 20% in thicker stacks, for BN and dichalcogenides. It puts MoS₂'s above those of WS₂, MoSe₂ and WSe₂, where the one study of all four puts it lowest. Barriers, binding energies and gaps weren't checked against measurements, and the one wall's width that was is 51% too large. "], "members": [{"member": "Bi₂Se₃", "note": "Its HSE06 values are at 380 eV and 9×9 k-points, which is finer than in most cases.", "r²SCAN+rVV10": 3.006, "LDA": 2.71}, {"member": "CdBr₂", "r²SCAN+rVV10": 3.187, "LDA": 2.994}, {"member": "CdI₂-type CaCl₂", "r²SCAN+rVV10": 3.056, "LDA": 2.843}, {"member": "CdI₂-type PbCl₂", "r²SCAN+rVV10": 2.965, "LDA": 2.733}, {"member": "GaSe-type AlTe", "note": "Its HSE06 values are at 380 eV and 9×9 k-points, which is finer than in most cases.", "r²SCAN+rVV10": 3.351, "LDA": 3.096}, {"member": "GaSe-type In₂SSe (Se–In–In–S from the bottom)", "r²SCAN+rVV10": 3.142, "LDA": 2.889}, {"member": "GaSe-type In₂SSe (S–In–In–Se from the bottom)", "r²SCAN+rVV10": 3.052, "LDA": 2.805}, {"member": "InSe", "r²SCAN+rVV10": 3.121, "LDA": 2.875}], "agreement": {"margin": 0.005, "all methods": {"on_each_member's_sign": {"agree": 8, "disagree": 0}, "on_each_pair's_order": {"agree": 25, "disagree": 1, "too_close_to_tell": 2}}, "LDA against r²SCAN+rVV10": {"on_each_member's_sign": {"agree": 8, "disagree": 0}, "on_each_pair's_order": {"agree": 26, "disagree": 1, "too_close_to_tell": 1}, "mean_difference": -0.242, "mean_absolute_difference_as_percent_of_the_mean_size": 7.8, "mean_absolute_difference_in_changes_between_members_as_percent_of_their_mean_size": 25.2}}}, {"quantity": "the gap in the hollow that is lower in r²SCAN+rVV10, in eV", "methods_and_checks": ["Plane-wave PAW DFT in VASP, for free-standing layers with static nuclei, each in its method's own structure. Any values in HSE06 or the RPA are instead single points on the r²SCAN+rVV10 structures. Each layer's type of structure is assumed, and it may never have been made in that form. r²SCAN+rVV10's steps are 10% off measured ones in bilayers and 20% in thicker stacks, for BN and dichalcogenides. It puts MoS₂'s above those of WS₂, MoSe₂ and WSe₂, where the one study of all four puts it lowest. Barriers, binding energies and gaps weren't checked against measurements, and the one wall's width that was is 51% too large. "], "members": [{"member": "Bi₂Se₃", "note": "Its HSE06 values are at 380 eV and 9×9 k-points, which is finer than in most cases.", "r²SCAN+rVV10": 1.037, "LDA": 0.598, "HSE06": 1.27}, {"member": "CdBr₂", "r²SCAN+rVV10": 1.999, "LDA": 1.599, "HSE06": 2.373}, {"member": "CdI₂-type CaCl₂", "r²SCAN+rVV10": 1.959, "LDA": 1.654, "HSE06": 2.33}, {"member": "CdI₂-type PbCl₂", "r²SCAN+rVV10": 1.712, "LDA": 1.338, "HSE06": 2.073}, {"member": "GaSe-type AlTe", "note": "Its HSE06 values are at 380 eV and 9×9 k-points, which is finer than in most cases.", "r²SCAN+rVV10": 1.33, "LDA": 1.086, "HSE06": 1.654}, {"member": "GaSe-type In₂SSe (Se–In–In–S from the bottom)", "r²SCAN+rVV10": 1.578, "LDA": 1.11, "HSE06": 1.94}, {"member": "GaSe-type In₂SSe (S–In–In–Se from the bottom)", "r²SCAN+rVV10": 1.539, "LDA": 1.109, "HSE06": 1.909}, {"member": "InSe", "r²SCAN+rVV10": 1.527, "LDA": 1.067, "HSE06": 1.869}], "agreement": {"margin": 0.02, "all methods": {"on_each_member's_sign": {"agree": 8, "disagree": 0}, "on_each_pair's_order": {"agree": 23, "disagree": 1, "too_close_to_tell": 4}}, "LDA against r²SCAN+rVV10": {"on_each_member's_sign": {"agree": 8, "disagree": 0}, "on_each_pair's_order": {"agree": 24, "disagree": 1, "too_close_to_tell": 3}, "mean_difference": -0.39, "mean_absolute_difference_as_percent_of_the_mean_size": 24.6, "mean_absolute_difference_in_changes_between_members_as_percent_of_their_mean_size": 24.5}, "HSE06 against r²SCAN+rVV10": {"on_each_member's_sign": {"agree": 8, "disagree": 0}, "on_each_pair's_order": {"agree": 27, "disagree": 0, "too_close_to_tell": 1}, "mean_difference": 0.342, "mean_absolute_difference_as_percent_of_the_mean_size": 21.6, "mean_absolute_difference_in_changes_between_members_as_percent_of_their_mean_size": 12.5}}}]}